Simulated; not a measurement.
{"material": "Ni(001) on ReO₃(110) (rhenium trioxide structure)", "family": "metal films on metallic oxides", "design": {"metal": "Ni(001)", "substrate": "ReO3(110)"}, "interface": "Ni(001) on ReO₃(110) (rhenium trioxide structure)", "metal_structure": "fcc", "model": "A clean film on a clean face, at 0 K. It is strained to a common cell with at least six of its atoms to a layer, and never to a smaller one or a multiple of that, even where the two lattices match, so it usually meets the face at many different sites. The work of adhesion is the work to part them, or twice the metal's surface energy if that is less. The contact angle follows from it by the Young–Dupré equation.", "method": "r²SCAN+rVV10 with PAW at 450 eV, in the DFT code. The learned potential PET-MAD searched for the face's reconstruction and the film's placing, and DFT relaxed the lowest that it found, with the ceramic's lower half held and the film's outer layers rigid. There is no dipole correction. The ceramic's surface energy is that of the lowest reconstruction that PET-MAD found in short searches of the face's smallest cell and of larger ones, by r²SCAN+rVV10, with its own PAW datasets and a smooth cutoff centred on 540 eV. It was relaxed on the slab's top, and the underside's share was taken off, so that the value is for a slab with it on both faces. A longer search might lower it. Each material's crystal, the ceramic's surface energy, the metal's and an insulator's band edges were calculated once beforehand, and aren't among this design's timed runs. The crystals and edges are from the DFT code, and a surface energy whose method isn't given above is from the DFT code.", "check_against_measurements": {"summary": "No measurement of wetting was found for these crystals, so the values are unchecked. On insulating oxides and halides, the same method's changes were 0.73 J/m² off, against 0.84 for predicting none.", "properties": {}}, "known_limit": "There is no Hubbard U, and no spin unless the metal is a magnet, so the oxide's metal ions at the cut face may be poorly described.", "warnings": ["This face is polar, so half of its outermost plane was moved to the slab's other side. A real one may be compensated otherwise.", "The pair was screened for reactions by a potential with no spin, which can miss this metal's."], "caution": "Some of these results are doubtful; see the notes after them.", "work_of_adhesion_J_per_m2": null, "work_to_part_J_per_m2": null, "work_to_part_before_sides_relax_J_per_m2": null, "work_to_part_by_PET_MAD_J_per_m2": null, "given_back_as_sides_relax_J_per_m2": null, "contact_angle_degrees": null, "metal_surface_energy_J_per_m2": 2.91, "ceramic_surface_energy_mean_of_both_faces_J_per_m2": 0.85, "first_layer_above_highest_ceramic_atom_angstrom": 1.45, "first_layer_to_nearest_ceramic_atom": {"Ni–O": {"least_angstrom": 1.9, "mean_angstrom": 2.38, "film_atoms": 10, "film_atoms_near_the_least": 6, "near_means_within_angstrom": 0.35}, "Ni–Re": {"least_angstrom": 3.37, "mean_angstrom": 3.8, "film_atoms": 10, "film_atoms_near_the_least": 6, "near_means_within_angstrom": 0.35}}, "in_the_top_angstrom_of_a_cell_of_the_bare_face": "1 O, for the reconstruction under the film", "area_angstrom2": 59.4, "film_principal_strains": [0.0237, -0.0349], "angle_as_laid_between_film_shortest_in_plane_bond_and_face_shortest_repeat_degrees": 25.2, "k_mesh": [5, 2, 1], "crystals": ["ReO₃ is indexed in Pm-3m, with a = 3.740 Å, as DFT relaxed it. It started from the Crystallography Open Database's entry 1010031, which PET-MAD relaxed first."], "structure_relaxed_by_PET_MAD": {"cell_angstrom": [[-5.29, 0.0, 0.0], [0.0, -11.221, 0.0], [0.0, 0.0, 28.94]], "elements": ["O", "O", "O", "Re", "Re", "Re", "O", "O", "O", "O", "O", "O", "O", "O", "O", "Re", "Re", "Re", "O", "O", "O", "O", "O", "O", "O", "O", "O", "Re", "Re", "Re", "O", "O", "O", "O", "O", "O", "O", "O", "O", "Re", "Re", "Re", "O", "O", "O", "O", "O", "O", "Ni", "Ni", "Ni", "Ni", "Ni", "Ni", "Ni", "Ni", "Ni", "Ni", "Ni", "Ni", "Ni", "Ni", "Ni", "Ni", "Ni", "Ni", "Ni", "Ni", "Ni", "Ni", "Ni", "Ni", "Ni", "Ni", "Ni", "Ni", "Ni", "Ni", "Ni", "Ni", "Ni", "Ni", "Ni", "Ni", "Ni", "Ni", "Ni", "Ni"], "positions_angstrom": [[-0.023, -7.48, 5.5], [-0.023, -3.739, 5.5], [-0.023, -11.22, 5.5], [-5.28, -7.484, 7.196], [-5.28, -3.743, 7.196], [-5.28, -0.003, 7.196], [-5.279, -5.611, 7.261], [-5.279, -1.871, 7.261], [-5.279, -9.351, 7.261], [-3.839, -7.48, 8.269], [-3.839, -3.74, 8.269], [-3.839, -11.221, 8.269], [-1.383, -7.48, 8.324], [-1.383, -3.74, 8.324], [-1.383, -11.221, 8.324], [-2.642, -7.48, 9.772], [-2.642, -3.74, 9.772], [-2.642, -11.221, 9.772], [-2.646, -5.61, 9.753], [-2.646, -1.87, 9.753], [-2.646, -9.35, 9.753], [-1.322, -7.481, 11.059], [-1.322, -3.74, 11.059], [-1.322, 0.0, 11.059], [-3.967, -7.481, 11.059], [-3.967, -3.74, 11.059], [-3.967, 0.0, 11.059], [0.013, -7.48, 12.362], [-0.0, -3.742, 12.357], [-0.013, -0.005, 12.364], [-5.285, -5.609, 12.393], [-5.292, -1.877, 12.392], [-5.29, -9.353, 12.416], [-3.983, -7.463, 13.789], [-4.035, -3.743, 13.83], [-4.061, -11.254, 13.831], [-1.245, -7.456, 13.817], [-1.279, -3.745, 13.811], [-1.329, -11.25, 13.77], [-2.603, -7.487, 14.966], [-2.649, -3.744, 14.968], [-2.692, -11.221, 14.971], [-2.644, -5.615, 15.065], [-2.652, -1.873, 15.07], [-2.644, -9.354, 14.976], [-2.16, -7.572, 16.764], [-2.692, -3.75, 16.825], [-3.185, 0.081, 16.757], [-6.321, -7.115, 18.182], [-4.297, -5.952, 18.321], [-7.415, -4.884, 18.223], [-5.317, -9.355, 18.297], [-8.556, -8.178, 18.157], [-6.337, -12.761, 18.319], [-4.314, -11.593, 18.178], [-7.371, -10.533, 18.151], [-5.317, -14.966, 18.343], [-8.511, -13.82, 18.223], [-7.96, -6.557, 19.958], [-5.877, -5.441, 19.971], [-3.727, -4.31, 19.993], [-6.922, -8.807, 19.942], [-4.794, -7.675, 19.95], [-7.967, -12.155, 19.957], [-5.844, -11.037, 19.948], [-3.716, -9.906, 19.942], [-6.91, -14.401, 19.991], [-4.761, -13.269, 19.972], [-6.377, -7.113, 21.707], [-4.261, -5.991, 21.707], [-7.435, -4.869, 21.707], [-5.319, -9.357, 21.707], [-8.493, -8.235, 21.707], [-6.377, -12.723, 21.707], [-4.261, -11.601, 21.707], [-7.435, -10.479, 21.707], [-5.319, -14.968, 21.707], [-8.493, -13.845, 21.707], [-7.964, -6.552, 23.44], [-5.848, -5.43, 23.44], [-3.732, -4.308, 23.44], [-6.906, -8.796, 23.44], [-4.79, -7.674, 23.44], [-7.964, -12.162, 23.44], [-5.848, -11.04, 23.44], [-3.732, -9.918, 23.44], [-6.906, -14.406, 23.44], [-4.79, -13.284, 23.44]]}, "structure_relaxed_by_DFT": {"cell_angstrom": [[-5.29, 0.0, 0.0], [0.0, -11.221, 0.0], [0.0, 0.0, 28.94]], "elements": ["O", "O", "O", "Re", "Re", "Re", "O", "O", "O", "O", "O", "O", "O", "O", "O", "Re", "Re", "Re", "O", "O", "O", "O", "O", "O", "O", "O", "O", "Re", "Re", "Re", "O", "O", "O", "O", "O", "O", "O", "O", "O", "Re", "Re", "Re", "O", "O", "O", "O", "O", "O", "Ni", "Ni", "Ni", "Ni", "Ni", "Ni", "Ni", "Ni", "Ni", "Ni", "Ni", "Ni", "Ni", "Ni", "Ni", "Ni", "Ni", "Ni", "Ni", "Ni", "Ni", "Ni", "Ni", "Ni", "Ni", "Ni", "Ni", "Ni", "Ni", "Ni", "Ni", "Ni", "Ni", "Ni", "Ni", "Ni", "Ni", "Ni", "Ni", "Ni"], "positions_angstrom": [[-0.023, -7.48, 5.5], [-0.023, -3.739, 5.5], [-0.023, -11.22, 5.5], [-5.28, -7.484, 7.196], [-5.28, -3.743, 7.196], [-5.28, -0.003, 7.196], [-5.279, -5.611, 7.261], [-5.279, -1.871, 7.261], [-5.279, -9.351, 7.261], [-3.839, -7.48, 8.269], [-3.839, -3.74, 8.269], [-3.839, -11.221, 8.269], [-1.383, -7.48, 8.324], [-1.383, -3.74, 8.324], [-1.383, -11.221, 8.324], [-2.642, -7.48, 9.772], [-2.642, -3.74, 9.772], [-2.642, -11.221, 9.772], [-2.646, -5.61, 9.753], [-2.646, -1.87, 9.753], [-2.646, -9.35, 9.753], [-1.322, -7.481, 11.059], [-1.322, -3.74, 11.059], [-1.322, 0.0, 11.059], [-3.967, -7.481, 11.059], [-3.967, -3.74, 11.059], [-3.967, 0.0, 11.059], [0.012, -7.479, 12.358], [-0.0, -3.74, 12.358], [-0.013, -0.003, 12.36], [-5.284, -5.609, 12.385], [-5.296, -1.872, 12.382], [-5.289, -9.352, 12.402], [-3.977, -7.464, 13.776], [-4.011, -3.727, 13.798], [-4.039, -11.251, 13.805], [-1.256, -7.458, 13.8], [-1.282, -3.745, 13.796], [-1.324, -11.241, 13.768], [-2.6, -7.482, 14.946], [-2.648, -3.74, 14.948], [-2.694, -11.22, 14.953], [-2.649, -5.614, 15.053], [-2.636, -1.868, 15.069], [-2.644, -9.351, 14.976], [-2.207, -7.554, 16.751], [-2.703, -3.753, 16.794], [-3.145, 0.08, 16.744], [-6.332, -7.102, 18.18], [-4.295, -5.963, 18.323], [-7.416, -4.889, 18.209], [-5.318, -9.353, 18.306], [-8.555, -8.219, 18.191], [-6.337, -12.746, 18.32], [-4.301, -11.602, 18.179], [-7.366, -10.493, 18.185], [-5.317, -14.963, 18.342], [-8.506, -13.811, 18.211], [-7.957, -6.548, 19.958], [-5.87, -5.426, 19.978], [-3.724, -4.313, 19.983], [-6.917, -8.804, 19.953], [-4.797, -7.668, 19.967], [-7.966, -12.158, 19.957], [-5.837, -11.039, 19.966], [-3.716, -9.904, 19.951], [-6.908, -14.393, 19.983], [-4.763, -13.279, 19.979], [-6.375, -7.109, 21.738], [-4.259, -5.987, 21.738], [-7.432, -4.865, 21.738], [-5.317, -9.353, 21.738], [-8.49, -8.231, 21.738], [-6.375, -12.72, 21.738], [-4.259, -11.598, 21.738], [-7.432, -10.476, 21.738], [-5.317, -14.964, 21.738], [-8.49, -13.842, 21.738], [-7.962, -6.548, 23.471], [-5.846, -5.426, 23.471], [-3.73, -4.304, 23.471], [-6.904, -8.792, 23.471], [-4.788, -7.67, 23.471], [-7.962, -12.159, 23.471], [-5.846, -11.036, 23.471], [-3.73, -9.914, 23.471], [-6.904, -14.403, 23.471], [-4.788, -13.281, 23.471]]}, "notes_on_the_results": {"warnings": ["The film wasn't laid on the reconstruction whose surface energy is given, but on a costlier one. On the lower one its height, its structure and any barrier could differ a good deal."], "why_null": "Values of work_of_adhesion_J_per_m2, work_to_part_J_per_m2, work_to_part_before_sides_relax_J_per_m2, work_to_part_by_PET_MAD_J_per_m2, given_back_as_sides_relax_J_per_m2 and contact_angle_degrees that aren't known to be sound are left out."}, "run_times": ["search of a film's placings with PET-MAD (88 atoms): 118 s on 16 vCPUs (AMD EPYC).", "r²SCAN+rVV10 relaxation of a slab, 5 runs (40 to 88 atoms): 56 to 380 s each on 16 vCPUs (AMD EPYC, Intel Xeon)."]}